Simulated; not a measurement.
{"formula": "SrCa2BN3", "space_group": "P4/mmm", "property": "orbital make-up of the electronic states", "method": {"name": "r²SCAN, with Löwdin's projections of the states", "program": "our DFT code", "known_error": "In our tests on 61 crystals, our DFT code and VASP agreed within 0.05 eV on a centre and 1 point on a share nine times in ten, but another choice of orbitals often changes a share by 10 to 60% of itself, and typically moves a centre by 0.1 eV, or by 0.3 for an early metal's d and 0.7 for a metal's p."}, "notes": ["Our DFT code projects the states on free atoms' orbitals, made orthogonal by Löwdin's method, and our own script averages over energy, so counts and shares are approximate.", "A shell's centre is the mean energy of the middle 80% of its filled states, over all its element's atoms, and its marks are the means around their 10% and 90% points. Its count includes its share of the bonds, so a formally empty shell has one too.", "What a shell has below the lowest energy that is counted, as in the 2s bands of N, O and F, is left out, so its count can be short.", "Energies are from the valence-band top, and states are counted down to −12 eV. A shell may have gaps between its marks, so its centre is a mean and needn't be a level. Weight in a distant band can pull a mark far out, and the centre too.", "The shares of the highest filled and the lowest empty state are means over any states that are degenerate with them. Those within 0.3 eV can differ, since a flatter band nearby can outweigh that state.", "The empty d shells of Sr and Ca are projected on for the shares, and not for the counts.", "The d shells of Sr and Ca are wide enough to take in part of the neighbours' states, so their weight in the filled states can be too high."], "caution": "Some of these results are doubtful; see the notes after them.", "structure": {"cell": {"a": 3.679, "c": 8.175}, "sites": [["Sr", "1a", 0, 0, 0], ["Ca", "2h", 0.5, 0.5, 0.2771], ["B", "1b", 0, 0, 0.5], ["N", "1c", 0.5, 0.5, 0], ["N", "2g", 0, 0, 0.3351]], "relaxed_in": "r²SCAN", "starting_structure": "a calculated one, made by putting other elements into a structure from the Materials Project or the Crystallography Open Database and relaxing it with the learned potential PET-OMat"}, "values": {"filled_shells": {"B 2p": {"electrons_per_atom": 1.6, "centre_eV": -5.22, "lower_mark_eV": -5.9, "upper_mark_eV": -4.5}, "N 2p": {"electrons_per_atom": 4.6, "centre_eV": -3.2, "lower_mark_eV": -5.9, "upper_mark_eV": -0.9}}, "shares_within_0.3_eV_of_the_valence_band_top_percent": {"N 2p": 82, "Ca 3d": 10, "Sr 4d": 5, "the rest": 4}, "shares_within_0.3_eV_of_the_conduction_band_bottom_percent": {"Ca 3d": 8, "N 2p": 8, "Sr 4d": 6, "the rest": 77}, "shares_of_the_highest_filled_state_percent": {"N 2p": 87, "Ca 3d": 9, "the rest": 4}, "shares_of_the_lowest_empty_state_percent": {"Ca 3d": 7, "Sr 4d": 6, "N 2p": 3, "the rest": 84}}, "ground_state": {"method": "r²SCAN", "program": "our DFT code", "energy_above_hull_meV_per_atom": 44, "magnetic_order": "none"}, "notes_on_the_results": {"notes": ["The rest of the states lies in shells that aren't named, such as most elements' outer s, or in no orbital, as between the atoms. At the conduction-band bottom it is so large that the named shells are a poor description. Most metals' empty p shells aren't projected on, so their neighbours' counts and shares take in part of that weight.", "The remaining notes are on the crystal's structure and ground state.", "In r²SCAN, a gap as narrow as this crystal's is often half the real one, or less."]}, "run_times": {"this_property": ["Our DFT code, r²SCAN single point with density of states, 2 runs (7 atoms, 256 k-points, 1,575-point k-mesh for the density of states): 16 to 18 s each on 4 vCPUs (AMD EPYC).", "Of these, the runs added for the analysis of the shells (methods run: r²SCAN) used 72 vCPU-seconds.", "Of these, the runs added for the analysis of the band edges (methods run: r²SCAN) used 64 vCPU-seconds.", "A calculation may also rest on runs that weren't added for it."]}}